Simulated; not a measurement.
{"formula": "LaMnInTe3", "space_group": "Cmcm", "property": "altermagnetism and spin splitting", "method": {"name": "r²SCAN+rVV10", "program": "dft", "known_error": "Its classing of a given order agreed with a second analysis for all 137 antiferromagnets in our tests, so it is as sure as the calculated order and structure."}, "notes": ["In the calculated order, spins are opposed in all of the Mn–Mn pairs at 4.51 Å and in none at 6.16 Å. The real crystal's pattern can be another.", "The values leave out spin–orbit coupling.", "The remaining notes are on the crystal's structure and ground state.", "Without a U, the gap in r²SCAN+rVV10 of a compound with moments on an open d shell can be several times too narrow.", "r²SCAN+rVV10 can choose the wrong magnetic order, or give one to a crystal that really has none."], "structure": {"cell": {"a": 4.515, "b": 14.882, "c": 12.146}, "sites": [["La", "4a", 0, 0, 0], ["Mn", "4c", 0, 0.4655, 0.25], ["In", "4c", 0, 0.7576, 0.25], ["Te", "4c", 0, 0.0747, 0.25], ["Te", "8f", 0, 0.3577, 0.0709]], "relaxed_in": "r²SCAN+rVV10", "starting_structure": "a calculated one from the Open Quantum Materials Database"}, "values": {"is_altermagnet": false, "largest_spin_moment_within_a_sphere_μB": 4.27}, "ground_state": {"method": "r²SCAN+rVV10", "program": "dft", "energy_above_hull_meV_per_atom": 105, "magnetic_order": "antiferromagnetic"}, "notes_on_the_results": {"notes": ["It isn't an altermagnet, since a translation takes one spin's atoms to the other's, which makes the two spins' bands the same at every k-point. None of the orders that were searched is one."]}}